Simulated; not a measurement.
{"formula": "CaCd3Cl8", "space_group": "R-3m", "property": "band gap", "method": {"name": "HSE06, without phonons or spin–orbit coupling, but for the values that name the coupling", "program": "dft"}, "values": {"band_gap_eV": 5.0, "gap_type": "direct", "valence_top_at": "Γ", "conduction_bottom_at": "Γ", "least_direct_gap_eV": 5.0, "band_gap_with_spin_orbit_eV": 4.98}, "structure": {"cell": {"a": 7.777, "c": 17.417}, "sites": [["Ca", "3a", 0, 0, 0], ["Cd", "9e", 0.5, 0, 0], ["Cl", "6c", 0, 0, 0.2514], ["Cl", "18h", 0.1617, 0.8383, 0.5842]], "relaxed_in": "r²SCAN+rVV10", "starting_structure": "a calculated one from the Alexandria database"}, "ground_state": {"method": "r²SCAN+rVV10", "program": "dft", "energy_above_hull_meV_per_atom": 16, "band_gap_eV": 4.18, "magnetic_order": "none"}, "notes_on_the_results": {"notes": ["The gap with spin–orbit coupling is HSE06's, less the 0.02 eV that the coupling takes from the gap in r²SCAN on this structure."], "on_the_method": {"known_error": "In our tests on ten ionic halides to which it gave 4 to 6 eV, HSE06 was 1.1 to 2.6 eV narrower than the measured band gap."}}, "run_times": {"this_property": ["HSE06 single point with band energies, 2 runs (12 atoms, 3×3×3 k-mesh): 15 s (bands at 1 k-point) and 19 s (bands at 3 k-points) on 16 vCPUs (Intel Xeon).", "r²SCAN single point, 2 runs (12 atoms): 6 s (3×3×3 k-mesh) and 12 s (5×5×5 k-mesh) on 4 vCPUs.", "r²SCAN single point with band energies, 2 runs (12 atoms, 3×3×3 k-mesh): 10 s (bands at 10 k-points) and 18 s (bands at 49 k-points) on 4 vCPUs (Intel Xeon).", "r²SCAN+SOC single point with band energies (12 atoms, 3×3×3 k-mesh, with a search for the band edges over many further k-points): 7 s on 16 vCPUs (Intel Xeon).", "Together these used 14 vCPU-minutes.", "Of these, the runs added for a study of the band edges with spin–orbit coupling (methods run: r²SCAN, r²SCAN+SOC) used 4.9 vCPU-minutes.", "A calculation may also rest on runs that weren't added for it."]}}